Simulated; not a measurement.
{"formula": "CsCaBiCl6", "space_group": "P312", "property": "electric field gradients and quadrupole couplings", "method": {"name": "r²SCAN+rVV10", "program": "dft", "known_error": "In our tests on 74 crystals, 83 quadrupole couplings of various elements lay typically 10% from the measured ones, and within 25% four times in five, though small ones can be far off."}, "notes": ["The gradients are for atoms at rest. Vzz is the tensor's principal value of largest size. A coupling is the size of eQVzz/h, for the isotope's tabulated quadrupole moment Q (Stone, IAEA, INDC(NDS)-0833, 2021, and for Bi arXiv:2503.19488). The gradients are calculated with harder PAW data than usual, which can change the gradients at elements other than Bi by about a tenth.", "Spin–orbit coupling is left out, which can move the gradients at and beside Bi. In our tests it moved some heavy elements' by next to nothing, and Bi's in Bi₂Se₃ by over half.", "The remaining notes are on the crystal's structure and ground state.", "Without spin–orbit coupling, the gap in r²SCAN+rVV10 of a compound of Pb, Bi or Po can be far wider than the real one, as it is in PbTe and Bi₂Te₃.", "With spin–orbit coupling a gap in r²SCAN+rVV10 is usually too narrow, so it needn't be nearer the real one than the gap without."], "structure": {"cell": {"a": 7.129, "c": 7.372}, "sites": [["Cs", "1a", 0, 0, 0], ["Ca", "1d", "1/3", "2/3", 0.5], ["Bi", "1f", "2/3", "1/3", 0.5], ["Cl", "6l", 0.3794, 0.0011, 0.7122]], "relaxed_in": "r²SCAN+rVV10", "starting_structure": "a calculated one from the Alexandria database"}, "values": {"sites": {"Cs": {"Vzz_1e21_V_per_m2": -2.24, "asymmetry": 0.0, "isotope": "133Cs", "quadrupole_coupling_size_MHz": 0.185, "highest_NQR_line_MHz": 0.04}, "Ca": {"Vzz_1e21_V_per_m2": 0.132, "asymmetry": 0.0, "isotope": "43Ca", "quadrupole_coupling_size_MHz": 0.131, "highest_NQR_line_MHz": 0.028}, "Bi": {"Vzz_1e21_V_per_m2": 0.011, "asymmetry": 0.0, "Vzz_axis": "along c", "isotope": "209Bi", "quadrupole_coupling_size_MHz": 0.11, "highest_NQR_line_MHz": 0.018}, "Cl": {"Vzz_1e21_V_per_m2": 8.12, "asymmetry": 0.38, "isotope": "35Cl", "quadrupole_coupling_size_MHz": 16.1, "highest_NQR_line_MHz": 8.22}}}, "ground_state": {"method": "r²SCAN+rVV10", "program": "dft", "energy_above_hull_meV_per_atom": 38, "magnetic_order": "none"}, "notes_on_the_results": {"notes": ["By Löwdin's projections, Bi's p orbital along the axis of Vzz holds 0.59 electrons, and the two across it 0.60 each on average. These counts move charge from anions to cations, so they compare only between sites with like neighbours, and to about 0.03 electron. In our tests an imbalance of under 0.2 electron followed the gradient poorly."]}, "run_times": {"this_property": ["r²SCAN+rVV10 single point with electric field gradients (9 atoms, 150 k-points, 800 eV cutoff): 2.6 min on 4 vCPUs (Intel Xeon).", "r²SCAN+rVV10 single point (9 atoms, 150 k-points): 34 s on 4 vCPUs (Intel Xeon).", "Together these used 13 vCPU-minutes."]}}